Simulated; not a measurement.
{"formula": "RbHoBr4", "space_group": "C2/c", "property": "orbital make-up of the electronic states", "method": {"name": "r²SCAN+rVV10, with Löwdin's projections of the states", "program": "our DFT code", "known_error": "In our tests on 61 crystals, our DFT code and VASP agreed within 0.05 eV on a centre and 1 point on a share nine times in ten, but another choice of orbitals often changes a share by 10 to 60% of itself, and typically moves a centre by 0.1 eV, or by 0.3 for an early metal's d and 0.7 for a metal's p."}, "notes": ["Our DFT code projects the states on free atoms' orbitals, made orthogonal by Löwdin's method, and our own script averages over energy, so counts and shares are approximate.", "A shell's centre is the mean energy of the middle 80% of its filled states, over all its element's atoms, and its marks are the means around their 10% and 90% points. Its count includes its share of the bonds, so a formally empty shell has one too.", "Energies are from the valence-band top, and states are counted down to −17 eV. A shell may have gaps between its marks, so its centre is a mean and needn't be a level. Weight in a distant band can pull a mark far out, and the centre too.", "The shares of the highest filled and the lowest empty state are means over any states that are degenerate with them. Those within 0.3 eV can differ, since a flatter band nearby can outweigh that state.", "The rest of the states lies in shells that aren't named, such as most elements' outer s, or in no orbital, as between the atoms. Most metals' empty p shells aren't projected on, so their neighbours' counts and shares take in part of that weight.", "The d shell of Ho is wide enough to take in part of the neighbours' states, so its weight in the filled states can be too high.", "These states are calculated without spin–orbit coupling, which would split Br 4p and Rb 4p.", "The remaining notes are on the crystal's structure and ground state.", "Ho is calculated as trivalent, with its 4f electrons held in the core, so their moment and levels are left out. Its PAW file is pslibrary's, regenerated with an added f projector that was set by agreement with VASP.", "The gap in r²SCAN+rVV10 is usually too narrow, but the 4f levels that are left out, above all Pr's and Tb's, can really lie inside a wide gap, and make the real one narrower still."], "caution": "The crystal's structure or ground state is in some doubt; see the notes after the results.", "structure": {"cell": {"a": 10.585, "b": 15.143, "c": 7.138, "beta": 113.47}, "sites": [["Rb", "4e", 0, 0.2725, 0.25], ["Ho", "4e", 0, 0.9271, 0.25], ["Br", "8f", 0.1557, 0.0648, 0.173], ["Br", "8f", 0.178, 0.1938, 0.721]], "relaxed_in": "r²SCAN+rVV10", "starting_structure": "a calculated one from the Alexandria database"}, "values": {"filled_shells": {"Rb 4p": {"electrons_per_atom": 6.0, "centre_eV": -9.11, "lower_mark_eV": -9.2, "upper_mark_eV": -9.1}, "Ho 5d": {"electrons_per_atom": 1.7, "centre_eV": null, "lower_mark_eV": null, "upper_mark_eV": -0.9}, "Br 4p": {"electrons_per_atom": 5.5, "centre_eV": -1.15, "lower_mark_eV": -2.3, "upper_mark_eV": -0.2}}, "shares_within_0.3_eV_of_the_valence_band_top_percent": {"Br 4p": 98, "Ho 5d": 1, "the rest": 1}, "shares_within_0.3_eV_of_the_conduction_band_bottom_percent": {"Ho 5d": 79, "Br 4p": 12, "the rest": 8}, "shares_of_the_highest_filled_state_percent": {"Br 4p": 99, "Ho 5d": 1, "the rest": 1}, "shares_of_the_lowest_empty_state_percent": {"Ho 5d": 78, "Br 4p": 10, "the rest": 11}}, "ground_state": {"method": "r²SCAN+rVV10", "program": "our DFT code", "energy_above_hull_meV_per_atom": 56, "magnetic_order_without_4f_moments": "none"}, "notes_on_the_results": {"notes": ["Part of Ho 5d lies far down, among the s bands, which pull its lower mark down to −13.2 eV, and can pull its centre too, which comes out at −2.85 eV, so neither is given as a value.", "The highest energy at which Rb 4p holds most of the states is −9.06 eV, and the next band begins 6.25 eV above that.", "The remaining notes are on the crystal's structure and ground state.", "The crystal's relaxation moved far from the starting structure."]}, "run_times": {"this_property": ["Our DFT code, r²SCAN+rVV10 single point with density of states (12 atoms, 36 k-points, 441-point k-mesh for the density of states): 39 s on 16 vCPUs (Intel Xeon)."]}}